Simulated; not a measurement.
{"formula": "Y2GaSb", "space_group": "Cmcm", "property": "Mössbauer parameters", "of": {"nucleus": "121Sb"}, "method": {"name": "r²SCAN+rVV10", "program": "dft", "known_error": "In our tests its isomer shifts missed 16 measured ones by 0.5 mm/s on average, and its quadrupole couplings missed 83 measured ones of various elements, three of them Sb's, by 10% in the median."}, "notes": ["The parameters are for atoms at rest. Velocities are for the γ ray of 37.13 keV. The coupling is eQVzz, for the ground level's tabulated quadrupole moment Q of −543 mb (Stone, IAEA, INDC(NDS)-0833, 2021).", "The isomer shift is against InSb, from the density at the nucleus by a straight line that is fitted to the measured shifts of 16 sites. In our tests that line put InSb itself at +0.47 mm/s, and not at zero. How well it ranks similar crystals hasn't been tested.", "Spin–orbit coupling is left out, which can move the gradients at and beside Sb. In our tests it moved some heavy elements' by next to nothing, and Bi's in Bi₂Se₃ by over half."], "structure": {"cell": {"a": 4.385, "b": 23.253, "c": 4.215}, "sites": [["Y", "4c", 0, 0.0599, 0.25], ["Y", "4c", 0, 0.3216, 0.25], ["Ga", "4c", 0, 0.4644, 0.25], ["Sb", "4c", 0, 0.1885, 0.25]], "relaxed_in": "r²SCAN+rVV10", "starting_structure": "a calculated one from the Alexandria database"}, "values": {"sites": {"Sb": {"isomer_shift_mm_per_s": 1.41, "quadrupole_coupling_mm_per_s": 0.76, "Vzz_1e21_V_per_m2": -1.74, "asymmetry": 0.28, "Vzz_axis": "along b (towards a neighbouring Y)"}}}, "ground_state": {"method": "r²SCAN+rVV10", "program": "dft", "energy_above_hull_meV_per_atom": 45, "magnetic_order": "none"}, "notes_on_the_results": {"notes": ["By Löwdin's projections, Sb's valence shell holds 1.51 s and 3.97 p electrons, of which the p orbital along the axis of Vzz holds 1.33 electrons, and the two across it 1.32 each on average. These counts move charge from anions to cations, so they compare only between sites with like neighbours, and to about 0.03 electron. In our tests an imbalance of under 0.2 electron followed the gradient poorly. In a few test crystals an s electron was worth about −19 mm/s of shift, and a p electron +1."]}, "run_times": {"this_property": ["r²SCAN+rVV10 single point with electric field gradients, 2 runs (8 atoms): 12 s (880 k-points) and 19 s (1,980 k-points) on 16 vCPUs (AMD EPYC).", "r²SCAN+rVV10 single point (8 atoms, 480 k-points): 13 s on 16 vCPUs (AMD EPYC).", "Together these used 12 vCPU-minutes."]}}